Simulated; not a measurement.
{"material": "P6₃/mmc Hf₃Al₃C₅(0001) on P4₂/mnm IrO₂(101)", "family": "joints between two conductors", "design": {"substrate": "IrO2", "film": "Hf3Al3C5", "fit": 1}, "method": "One abrupt interface between two stoichiometric slabs in vacuum, at 0 K, with the film strained to the substrate. Indices are on the axes of each space group's standard setting. Each crystal was relaxed beforehand in r²SCAN+rVV10 in VASP. The learned potential PET-MAD ranked its faces and endings, and with D3 chose the arrangement, and but for magnetic metals and some other magnets set the film's thinning and inner displacements and each slab's far face, which DFT holds as they are. r²SCAN+rVV10 in our DFT code (PAW, 480 eV, dipole correction) relaxed up to 6 Å on each side of the interface, and the same atoms of each slab alone, for up to three pairs of endings. The values are those of the pair with the highest work of separation less the cost of its two cuts, which is the potential's less what the bare slabs gain in DFT.", "check_against_measurements": {"summary": "The works were compared with published values for 30 pairs. The 6 pairs of solid elements, whose values rest on estimated surface energies, were 0.27 J/m² off (root mean square), but the 24 of a metal on a carbide, nitride or boride, mostly measured as liquid drops and then raised by 28% (the median by which the solid metals' calculated surface energies exceed their liquids' measured surface tensions), were 1.3 J/m² too high on average, and their differences hardly beat predicting none (1.15 against 1.26 J/m²). The work functions of 41 faces, nearly all of elements, were 0.31 eV off, and 0.11 eV too low on average. Works between other compounds, and the distance, are unchecked. About a fifth of the library was added after this comparison: most of its magnets, ordered alloys and semimetals, every crystal of over 24 atoms, and those with Pr, Nd or a noble gas.", "properties": {"work of separation": {"bar": "missed, with an error in a change of 1.18 J/m², against a bar of 0.45 and 1.44 for predicting no change", "least_change_taken_as_resolved": "1.45 J/m²"}, "contact potential": {"bar": "missed, with an error in a change of 0.41 eV, against a bar of 0.30 and 0.82 for predicting no change", "least_change_taken_as_resolved": "0.45 eV"}}}, "warnings": ["Nothing tests how far the two crystals would react in time, or whether this interface could be grown. Other faces, endings or oxygen contents can give very different values."], "caution": "Some of these results are doubtful; see the notes after them.", "substrate": {"formula": "IrO2", "space_group": "P4_2/mnm", "lattice_lengths_A": [4.47, 4.47, 3.159], "face": "(101)", "cells_in_the_ending": 1, "outer_planes_before_relaxing": "O₂, Ir₂ at 0.8 Å, O₂ at 1.6 Å, O₂ at 2.6 Å", "on_the_relaxed_bare_face": "each element's outermost atom lies at a depth of 0.0 Å for O and 0.8 Å for Ir", "bare_work_function_eV": 5.38}, "film": {"formula": "Hf3Al3C5", "space_group": "P6_3/mmc", "lattice_lengths_A": [3.312, 3.312, 27.327], "face": "(0001)", "cells_in_the_ending": 1, "outer_planes_before_relaxing": "Al, C at 0.7 Å, Hf at 2.2 Å", "on_the_relaxed_bare_face": "each element's outermost atom lies at a depth of 0.0 Å for Al, 0.7 Å for C and 2.3 Å for Hf", "note": "The lattice lengths are the unstrained crystal's, and the bare levels the strained film's.", "bare_work_function_eV": 3.82}, "fit": "8 cells of Hf₃Al₃C₅(0001) on 3 of IrO₂(101), with [1-100] along [10-1], in 73.4 Å² and 178 atoms; the film is strained by +1.2% and −4.6% in the plane and +1.1% along its normal", "values": {"work_of_separation_J_per_m2": 4.32, "shortest_distance_across_A": 1.75, "contact_potential_eV": -1.55}, "standard_errors": {}, "definitions": {"work_of_separation_J_per_m2": "The energy to part the interface into two relaxed slabs, with the film still strained.", "shortest_distance_across_A": "The shortest distance between an atom of the substrate and one of the film.", "contact_potential_eV": "The film's work function less the substrate's, on the bare faces that join."}, "search": ["the learned potential PET-MAD, with D3's dispersion, relaxed 32 placings of 2 pairs of endings, and has a work of separation of 4.43 J/m² for this one", "IrO₂ ends, before relaxing and in one cell of its face, in O₂, Ir₂ at 0.8 Å, O₂ at 1.6 Å, O₂ at 2.6 Å", "Hf₃Al₃C₅ ends, before relaxing and in one cell of its face, in Al, C at 0.7 Å, Hf at 2.2 Å"], "other_endings": [], "bonding": "shortest distance across 1.75 Å (Al–O, the film's atom first); contacts within 1.17 times their covalent radii and 0.7 Å of both atoms' shortest: Al–O 8.2 per nm² at 1.75–1.93 Å, Al–Ir 5.4 per nm² at 2.42–2.62 Å", "structure": {"cell_A": [[0.0, 5.474, 0.0], [-13.41, 0.0, 0.0], [0.0, 0.0, 40.32]], "symbols": "O O Ir Ir O O O O Ir Ir O O O O Ir Ir O O O O Ir Ir O O O O Ir Ir O O O O Ir Ir O O O O Ir Ir O O O O Ir Ir O O O O Ir Ir O O O O Ir Ir O O O O Ir Ir O O O O Ir Ir O O O O Ir Ir O O O O Ir Ir O O O O Ir Ir O O Al C Al C Hf C Hf C Hf C Al Al C Al C Hf C Hf C Hf C Al Al C Al C Hf C Hf C Hf C Al Al C Al C Hf C Hf C Hf C Al Al C Al C Hf C Hf C Hf C Al Al C Al C Hf C Hf C Hf C Al Al C Al C Hf C Hf C Hf C Al Al C Al C Hf C Hf C Hf C Al", "substrate_atoms": 90, "positions_from_the_learned_potential_A": [[-7.57, 0.69, 7.32], [-8.08, 3.43, 7.32], [-8.83, 1.89, 8.12], [-6.82, 4.62, 8.12], [-5.84, 2.98, 8.89], [-5.34, 0.24, 8.89], [-7.53, 4.37, 9.93], [-8.11, 1.63, 9.92], [-8.96, 0.0, 10.68], [-6.69, 2.74, 10.68], [-5.86, 1.12, 11.49], [-5.32, 3.85, 11.49], [-7.56, 2.52, 12.48], [-8.09, 5.26, 12.48], [-8.94, 3.65, 13.28], [-6.71, 0.91, 13.28], [-5.86, 4.76, 14.06], [-5.32, 2.02, 14.05], [-7.58, 0.68, 15.06], [-8.07, 3.42, 15.05], [-8.93, 1.84, 15.85], [-6.69, 4.56, 15.84], [-5.8, 2.98, 16.58], [-5.38, 0.25, 16.58], [-7.51, 4.33, 17.66], [-8.09, 1.64, 17.65], [-8.89, 5.46, 18.4], [-6.79, 2.73, 18.54], [-5.92, 1.05, 19.28], [-5.26, 3.79, 19.28], [-3.1, 0.69, 7.32], [-3.61, 3.43, 7.32], [-4.36, 1.89, 8.12], [-2.35, 4.62, 8.12], [-1.37, 2.98, 8.89], [-0.87, 0.24, 8.89], [-3.06, 4.37, 9.93], [-3.64, 1.63, 9.92], [-4.49, 0.0, 10.68], [-2.22, 2.74, 10.68], [-1.39, 1.12, 11.49], [-0.85, 3.85, 11.49], [-3.09, 2.52, 12.48], [-3.62, 5.26, 12.48], [-4.47, 3.65, 13.28], [-2.24, 0.91, 13.28], [-1.4, 4.76, 14.06], [-0.84, 2.03, 14.09], [-3.1, 0.69, 15.05], [-3.6, 3.42, 15.06], [-4.49, 1.82, 15.84], [-2.24, 4.58, 15.85], [-1.38, 2.98, 16.65], [-0.86, 0.22, 16.58], [-3.08, 4.38, 17.65], [-3.67, 1.59, 17.66], [-4.39, 0.0, 18.54], [-2.29, 2.72, 18.4], [-1.51, 1.1, 19.37], [-0.89, 3.84, 19.27], [-12.04, 0.69, 7.32], [-12.55, 3.43, 7.32], [-13.3, 1.89, 8.12], [-11.29, 4.62, 8.12], [-10.31, 2.98, 8.89], [-9.81, 0.24, 8.89], [-12.0, 4.37, 9.93], [-12.58, 1.63, 9.92], [-0.02, 0.0, 10.68], [-11.16, 2.74, 10.68], [-10.33, 1.12, 11.49], [-9.79, 3.85, 11.49], [-12.03, 2.52, 12.48], [-12.56, 5.26, 12.48], [0.0, 3.65, 13.28], [-11.18, 0.91, 13.28], [-10.33, 4.77, 14.09], [-9.78, 2.02, 14.06], [-12.02, 0.72, 15.1], [-12.56, 3.46, 15.09], [-13.41, 1.83, 15.9], [-11.18, 4.57, 15.9], [-10.32, 2.96, 16.58], [-9.8, 0.24, 16.65], [-11.99, 4.38, 17.78], [-12.59, 1.64, 17.78], [-13.41, 0.01, 18.56], [-11.18, 2.75, 18.56], [-10.29, 1.1, 19.27], [-9.67, 3.85, 19.38], [-6.44, 2.49, 33.0], [-8.11, 1.62, 32.75], [-8.11, 1.6, 30.79], [-6.43, 2.5, 29.88], [-6.43, 0.69, 28.48], [-8.11, 1.58, 27.17], [-6.43, 2.48, 25.81], [-6.43, 0.65, 24.46], [-8.1, 1.57, 23.11], [-6.43, 2.47, 21.82], [-6.39, 0.68, 20.9], [-9.79, 2.49, 33.0], [-11.46, 1.62, 32.75], [-11.46, 1.6, 30.79], [-9.79, 2.5, 29.88], [-9.79, 0.69, 28.48], [-11.46, 1.58, 27.17], [-9.78, 2.48, 25.82], [-9.78, 0.64, 24.47], [-11.46, 1.54, 23.18], [-9.8, 2.46, 21.82], [-9.89, 0.66, 20.92], [-8.11, 5.22, 33.0], [-9.79, 4.36, 32.75], [-9.79, 4.34, 30.79], [-8.11, 5.24, 29.88], [-8.11, 3.43, 28.48], [-9.79, 4.32, 27.17], [-8.1, 5.23, 25.8], [-8.11, 3.39, 24.45], [-9.8, 4.27, 23.16], [-8.12, 5.22, 21.52], [-8.29, 3.35, 20.6], [-13.14, 2.49, 33.0], [-1.41, 1.62, 32.75], [-1.4, 1.6, 30.79], [-13.14, 2.5, 29.88], [-13.14, 0.69, 28.48], [-1.4, 1.58, 27.17], [-13.14, 2.48, 25.82], [-13.15, 0.65, 24.48], [-1.39, 1.53, 23.15], [-13.12, 2.45, 21.78], [-13.12, 0.64, 20.87], [-11.47, 5.22, 33.0], [-13.14, 4.36, 32.75], [-13.14, 4.34, 30.79], [-11.46, 5.24, 29.88], [-11.46, 3.43, 28.48], [-13.14, 4.32, 27.17], [-11.46, 5.22, 25.82], [-11.45, 3.39, 24.48], [-13.14, 4.28, 23.18], [-11.47, 5.18, 21.78], [-11.47, 3.37, 20.87], [-3.08, 2.49, 33.0], [-4.76, 1.62, 32.75], [-4.76, 1.6, 30.79], [-3.08, 2.5, 29.88], [-3.08, 0.69, 28.48], [-4.76, 1.58, 27.17], [-3.08, 2.49, 25.8], [-3.08, 0.65, 24.45], [-4.76, 1.52, 23.13], [-3.06, 2.48, 21.52], [-2.89, 0.62, 20.59], [-1.41, 5.22, 33.0], [-3.08, 4.36, 32.75], [-3.08, 4.34, 30.79], [-1.4, 5.24, 29.88], [-1.41, 3.43, 28.48], [-3.08, 4.32, 27.17], [-1.41, 5.22, 25.82], [-1.41, 3.38, 24.47], [-3.08, 4.31, 23.11], [-1.38, 5.2, 21.82], [-1.3, 3.4, 20.92], [-4.76, 5.22, 33.0], [-6.44, 4.36, 32.75], [-6.43, 4.34, 30.79], [-4.76, 5.24, 29.88], [-4.76, 3.43, 28.48], [-6.43, 4.32, 27.17], [-4.76, 5.22, 25.81], [-4.76, 3.39, 24.46], [-6.43, 4.26, 23.13], [-4.76, 5.21, 21.82], [-4.79, 3.41, 20.9]], "relaxed_positions_A": [[-7.57, 0.69, 7.32], [-8.08, 3.43, 7.32], [-8.83, 1.89, 8.12], [-6.82, 4.62, 8.12], [-5.84, 2.98, 8.89], [-5.34, 0.24, 8.89], [-7.53, 4.37, 9.93], [-8.11, 1.63, 9.92], [-8.96, 0.0, 10.68], [-6.69, 2.74, 10.68], [-5.86, 1.12, 11.49], [-5.32, 3.85, 11.49], [-7.56, 2.52, 12.48], [-8.09, 5.26, 12.48], [-8.94, 3.65, 13.28], [-6.71, 0.91, 13.28], [-5.86, 4.77, 14.05], [-5.32, 2.03, 14.05], [-7.56, 0.69, 15.05], [-8.08, 3.42, 15.04], [-8.93, 1.85, 15.85], [-6.68, 4.55, 15.84], [-5.8, 2.98, 16.58], [-5.38, 0.25, 16.58], [-7.51, 4.34, 17.64], [-8.11, 1.65, 17.65], [-8.89, 5.48, 18.4], [-6.79, 2.76, 18.54], [-5.91, 1.08, 19.29], [-5.26, 3.82, 19.29], [-3.1, 0.69, 7.32], [-3.61, 3.43, 7.32], [-4.36, 1.89, 8.12], [-2.35, 4.62, 8.12], [-1.37, 2.98, 8.89], [-0.87, 0.24, 8.89], [-3.06, 4.37, 9.93], [-3.64, 1.63, 9.92], [-4.49, 0.0, 10.68], [-2.22, 2.74, 10.68], [-1.39, 1.12, 11.49], [-0.85, 3.85, 11.49], [-3.09, 2.52, 12.48], [-3.62, 5.26, 12.48], [-4.47, 3.65, 13.28], [-2.24, 0.91, 13.28], [-1.4, 4.76, 14.06], [-0.84, 2.03, 14.08], [-3.1, 0.69, 15.04], [-3.61, 3.42, 15.05], [-4.49, 1.82, 15.84], [-2.24, 4.58, 15.85], [-1.4, 2.96, 16.64], [-0.84, 0.2, 16.56], [-3.07, 4.39, 17.65], [-3.66, 1.6, 17.64], [-4.39, 0.02, 18.54], [-2.29, 2.74, 18.4], [-1.5, 1.12, 19.33], [-0.89, 3.85, 19.26], [-12.04, 0.69, 7.32], [-12.55, 3.43, 7.32], [-13.3, 1.89, 8.12], [-11.29, 4.62, 8.12], [-10.31, 2.98, 8.89], [-9.81, 0.24, 8.89], [-12.0, 4.37, 9.93], [-12.58, 1.63, 9.92], [-0.02, 0.0, 10.68], [-11.16, 2.74, 10.68], [-10.33, 1.12, 11.49], [-9.79, 3.85, 11.49], [-12.03, 2.52, 12.48], [-12.56, 5.26, 12.48], [0.0, 3.65, 13.28], [-11.18, 0.91, 13.28], [-10.33, 4.76, 14.08], [-9.77, 2.02, 14.06], [-12.01, 0.72, 15.09], [-12.58, 3.46, 15.09], [-13.41, 1.82, 15.89], [-11.18, 4.56, 15.89], [-10.34, 2.93, 16.56], [-9.78, 0.22, 16.64], [-11.99, 4.37, 17.76], [-12.6, 1.64, 17.76], [-13.39, 0.02, 18.56], [-11.19, 2.75, 18.56], [-10.28, 1.11, 19.26], [-9.68, 3.86, 19.33], [-6.43, 2.49, 33.02], [-8.11, 1.62, 32.77], [-8.1, 1.6, 30.81], [-6.43, 2.51, 29.89], [-6.43, 0.7, 28.5], [-8.11, 1.58, 27.19], [-6.42, 2.49, 25.83], [-6.43, 0.66, 24.48], [-8.1, 1.58, 23.13], [-6.42, 2.47, 21.85], [-6.4, 0.68, 20.92], [-9.78, 2.49, 33.02], [-11.46, 1.62, 32.77], [-11.46, 1.6, 30.81], [-9.78, 2.51, 29.89], [-9.78, 0.7, 28.5], [-11.46, 1.58, 27.19], [-9.78, 2.49, 25.84], [-9.78, 0.66, 24.48], [-11.46, 1.56, 23.19], [-9.8, 2.47, 21.82], [-9.89, 0.69, 20.92], [-8.11, 5.22, 33.02], [-9.78, 4.36, 32.77], [-9.78, 4.34, 30.81], [-8.11, 5.24, 29.89], [-8.11, 3.43, 28.5], [-9.78, 4.32, 27.19], [-8.1, 5.23, 25.81], [-8.11, 3.4, 24.46], [-9.79, 4.28, 23.16], [-8.13, 5.23, 21.53], [-8.3, 3.37, 20.59], [-13.14, 2.49, 33.02], [-1.4, 1.62, 32.77], [-1.4, 1.6, 30.81], [-13.13, 2.51, 29.89], [-13.14, 0.7, 28.5], [-1.4, 1.58, 27.19], [-13.14, 2.49, 25.84], [-13.15, 0.66, 24.49], [-1.39, 1.55, 23.16], [-13.12, 2.46, 21.79], [-13.12, 0.65, 20.88], [-11.46, 5.22, 33.02], [-13.14, 4.36, 32.77], [-13.13, 4.34, 30.81], [-11.46, 5.24, 29.89], [-11.46, 3.43, 28.5], [-13.14, 4.32, 27.19], [-11.45, 5.23, 25.84], [-11.45, 3.4, 24.49], [-13.14, 4.29, 23.19], [-11.47, 5.2, 21.79], [-11.48, 3.38, 20.88], [-3.08, 2.49, 33.02], [-4.76, 1.62, 32.77], [-4.75, 1.6, 30.81], [-3.08, 2.51, 29.89], [-3.08, 0.7, 28.5], [-4.75, 1.58, 27.19], [-3.08, 2.5, 25.81], [-3.08, 0.66, 24.46], [-4.76, 1.53, 23.15], [-3.05, 2.49, 21.53], [-2.88, 0.63, 20.59], [-1.4, 5.22, 33.02], [-3.08, 4.36, 32.77], [-3.08, 4.34, 30.81], [-1.4, 5.24, 29.89], [-1.4, 3.43, 28.5], [-3.08, 4.32, 27.19], [-1.4, 5.23, 25.84], [-1.41, 3.39, 24.48], [-3.08, 4.32, 23.13], [-1.38, 5.21, 21.82], [-1.29, 3.42, 20.92], [-4.76, 5.22, 33.02], [-6.43, 4.36, 32.77], [-6.43, 4.34, 30.81], [-4.75, 5.24, 29.89], [-4.75, 3.43, 28.5], [-6.43, 4.32, 27.19], [-4.76, 5.22, 25.83], [-4.75, 3.4, 24.48], [-6.42, 4.27, 23.15], [-4.77, 5.2, 21.85], [-4.78, 3.41, 20.92]], "largest_force_eV_per_A": 0.02}, "notes_on_the_results": {"warnings": ["Hf₃Al₃C₅ has few states at its Fermi level, which its faces, strain or doping can therefore move, and it's calculated without spin–orbit coupling."]}, "run_times": ["structure search with the learned potential PET-MAD and D3 (178 atoms): 340 s on 16 vCPUs (Intel Xeon).", "r²SCAN+rVV10 relaxation of a slab in our DFT code, 3 runs (88 to 178 atoms): 112 to 501 s each on 16 vCPUs (AMD EPYC, Intel Xeon).", "r²SCAN+rVV10 single point of a slab in our DFT code (178 atoms): 404 s on 60 vCPUs (Intel Xeon).", "r²SCAN+rVV10 single point of a slab in our DFT code, 2 runs (88 to 90 atoms): 203 to 214 s each on 16 vCPUs (AMD EPYC)."]}